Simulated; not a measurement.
{"formula": "Ni2B", "space_group": "I4/mcm", "property": "relaxed structure and ground state", "method": {"name": "revPBE", "program": "dft", "in_general": "The crystal is relaxed with density functional theory in a plane-wave PAW code, using revPBE, a GGA functional, with spin. DFT starts from a learned potential's guess (PET-MAD or PET-OMat) where that lies near the starting structure, and from the starting structure too where the guess goes far. A few collinear magnetic orders are tried wherever a moment survives, and the relaxation keeps the starting symmetry unless such an order lowers it. All this is at 0 K, for perfectly ordered crystals, without zero-point energy, spin–orbit coupling, a Hubbard U or long-range dispersion forces."}, "structure": {"cell": {"a": 5, "c": 4.292}, "sites": [["Ni", "8h", 0.1699, 0.6699, 0], ["B", "4a", 0, 0, 0.25]], "relaxed_in": "revPBE", "starting_structure": "a measured one from the Crystallography Open Database", "before_relaxation": {"space_group": "I4/mcm", "cell": {"a": 4.991, "c": 4.247}, "sites": [["Ni", "8h", 0.1677, 0.6677, 0], ["B", "4a", 0, 0, 0.25]]}}, "values": {"volume_Å3_per_atom": 8.94, "density_g_per_cm3": 7.94, "formation_energy_eV_per_atom": -0.279, "band_gap_eV": 0.0, "magnetic_order": "none"}, "measured": ["Measured at an unlisted temperature: a = 4.991 Å and c = 4.247 Å (Havinga et al., Journal of the Less Common Metals, 1972; COD 1511265). The relaxed volume is 1.4% larger. In the measured cell, the relaxed fractional coordinates put every atom within 0.02 Å of its measured place."], "notes_on_the_results": {"notes": ["Relaxed Ni₂B: space group I4/mcm, 6 atoms in the primitive cell, 8.94 Å³ per atom, 7.94 g/cm³", "Neighbours: Ni has 4 B at 2.14 Å and 11 Ni at 2.40 to 2.74 Å. B has 8 Ni at 2.14 Å and 2 B at 2.15 Å.", "Formation energy: −0.279 eV per atom, from ferromagnetic fcc Ni (space group Fm-3m) and α-rhombohedral B (space group R-3m).", "Magnetism: no moments. No lower state came from starting with parallel or opposed spins.", "Band gap (revPBE): none, so it is a metal. The density of states at the Fermi level, averaged over about 0.1 eV, is 0.64 per eV per atom."]}, "run_times": {"this_calculation": ["revPBE single point, 11 runs: from 5 s (6 atoms, 576 k-points, light settings) to 11 s (12 atoms, 288 k-points, spin-polarised, light settings) on 4 vCPUs (AMD EPYC), summing to 87 s.", "revPBE relaxation (6 atoms, 9×9×9 k-mesh, 8 steps): 10 s on 4 vCPUs (AMD EPYC).", "revPBE single point with band energies (6 atoms, 768 k-points, bands at 349 k-points): 14 s on 4 vCPUs (AMD EPYC).", "Together these used 7.4 vCPU-minutes."]}}